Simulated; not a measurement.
{"property": "migration barrier of a dopant or an impurity", "host": "ZrN", "host_structure": "rock-salt", "guest": "Cr", "defect": "Cr on a site of Zr, paired with a vacancy of Zr", "definition": "The highest point of the lowest path that was found on which the guest can travel without end in at least one direction, counted from the defect's lowest form (a form is a relaxed local minimum). As for diffusion in equilibrium, the path needn't pass through that form, though a guest that starts there has to get out of it first. Only paths on which the vacancy stays within 4.6 Å of the guest's site count, so the path has any way that the vacancy needs round the guest as well as their exchange. At most one host atom may be on a site of another element, and it has to stay near the guest. It leaves out the energy to form the vacancy.", "method": "Plane-wave PAW DFT in our DFT code, on the host's r²SCAN lattice, with the supercell fixed and all atoms free. Forms were relaxed from many starts and joined by climbing-image elastic bands, in r²SCAN at 420 eV, in 128 sites with 2×2×2 k-points. In all it took 9 relaxations and 9 bands in r²SCAN. r²SCAN's barrier is from single points on the deciding structures, at 520 eV with 4×4×4 k-points. The moments were free, from one start in which none was reversed. There is no zero-point, thermal, spin–orbit or added dispersion term.", "known_errors": "r²SCAN missed 10 measured activation energies of solutes in Cu and Al by 0.23 eV on average (at worst 0.56 too low). No other host was checked. The search can miss a lower form or path. A second one, with other random starts and twice the effort, moved 3 of 97 barriers by over 0.1 eV. VASP, on the same structures, came within 0.02 eV of 18 r²SCAN barriers of closed-shell defects in hosts with a gap, on average, and 0.11 at worst.", "doubts": ["Some of these results are doubtful; see the notes after them."], "migration_barrier_eV": {"r2SCAN": 3.62}, "r2SCAN_barrier_is_for_travel": "in all three dimensions", "highest_hop_in_which_the_guest_moves": {"top_over_the_lowest_form_eV": {"r2SCAN": 1.84}, "top_over_its_own_lower_end_in_r2SCAN_as_relaxed_eV": 1.51}, "directions": {"about": "These are r²SCAN's as relaxed, and those by extent count from form A. Directions and planes are in the conventional cell, and stand for their equivalents, which together may span more dimensions than one path does. All but the lowest had a lighter search, and so are upper bounds.", "r2SCAN_barriers_by_extent_of_travel_eV": {"in all three dimensions": 3.67}}, "path": {"about": "Structures and energies here are r²SCAN's as relaxed, before the final single points, and energies count from form A. A letter stands for all of a form's copies by symmetry, and a hop may be taken either way. Up to five of the lowest forms are listed, with those on the path. Other atoms than those named may lie well off their sites.", "forms": {"A": {"r2SCAN_energy_eV": 0.0, "is": "Cr on a site of Zr, with a site of Zr empty 4.6 Å from its own. Nearest to the guest are 6 N at 2.10 to 2.22 Å."}, "B": {"r2SCAN_energy_eV": 0.41, "is": "Cr on a site of Zr, with a site of Zr empty 3.2 Å from its own. Nearest to the guest are 6 N at 2.16 to 2.30 Å."}}, "hops": [{"hop": 1, "between": ["B", "B"], "largest_moves": "Zr by 3.1 Å", "r2SCAN_energies_along_it_eV": [0.41, 0.9, 1.88, 3.36, 3.67, 3.67, 3.36, 1.88, 0.9, 0.41], "is_the_highest": true, "its_moments_or_occupations_change_on_the_way": true}, {"hop": 2, "between": ["B", "B"], "largest_moves": "Cr by 3.0 Å", "r2SCAN_energies_along_it_eV": [0.41, 0.6, 0.94, 1.52, 1.92, 1.52, 0.94, 0.6, 0.41]}], "a_sequence_of_hops_that_repeats": [1, 2], "at_the_highest_saddle": "Nearest to the guest are 5 N at 2.03 to 2.33 Å.", "r2SCAN_top_of_the_lowest_path_found_that_passes_through_A_as_relaxed_eV": 4.56}, "r2SCAN_as_relaxed_by_sites_in_the_supercell_eV": {"128": 3.67}, "structures": {"about": "The cells are the host's r²SCAN ones. The atoms are those within 4.5 Å of the guest, in Å from it, as r²SCAN relaxed them. The saddle needn't lie beside the lowest form.", "space_group": "Fm-3m (225)", "conventional_cell_ang": [[4.586, 0.0, 0.0], [0.0, 4.586, 0.0], [0.0, 0.0, 4.586]], "supercell_ang": [[0.0, 9.172, 9.172], [9.172, 0.0, 9.172], [9.172, 9.172, 0.0]], "lowest_form": ["Cr 0.00 0.00 0.00", "N 0.00 0.00 2.10", "N -2.21 0.00 0.01", "N 0.00 -2.21 0.01", "N 0.00 2.21 0.01", "N 2.21 0.00 0.01", "N 0.00 0.00 -2.22", "Zr -2.27 2.27 0.01", "Zr 2.27 -2.27 0.01", "Zr 0.00 2.28 -2.27", "Zr -2.27 -2.27 0.01", "Zr 2.28 0.00 -2.27", "Zr -2.28 0.00 -2.27", "Zr 0.00 -2.28 -2.27", "Zr 2.28 2.27 0.01", "Zr -2.23 0.00 2.33", "Zr 0.00 -2.23 2.33", "Zr 0.00 2.24 2.33", "Zr 2.24 0.00 2.33", "N -2.29 -2.29 -2.28", "N -2.29 2.29 -2.28", "N 2.29 2.29 -2.28", "N 2.29 -2.29 -2.28", "N -2.29 -2.29 2.30", "N -2.29 2.29 2.30", "N 2.29 -2.29 2.30", "N 2.29 2.29 2.30"], "highest_saddle": ["Cr 0.00 0.00 0.00", "N -2.03 0.13 0.10", "N 0.37 -2.11 0.09", "N 0.36 0.11 -2.13", "N 0.41 0.23 2.20", "N 0.35 2.30 0.16", "Zr 2.08 1.28 0.99", "Zr -1.94 -2.17 0.10", "Zr -1.94 0.12 -2.19", "N 2.95 -0.10 -0.12", "Zr -1.93 0.14 2.38", "Zr 0.37 -2.16 -2.18", "Zr -1.95 2.41 0.11", "Zr 0.43 -2.08 2.35", "Zr 0.42 2.37 -2.13", "Zr 2.67 -2.19 0.13", "Zr 2.66 0.14 -2.22", "Zr 0.21 2.53 2.54", "N -1.94 -2.17 -2.19", "N -1.90 -2.15 2.38", "N -1.91 2.41 -2.18", "N -1.99 2.42 2.40", "N 2.67 -2.17 -2.19", "N 2.67 -2.24 2.39", "N 2.66 2.40 -2.23", "Zr -4.25 0.12 0.11", "N 2.66 2.55 2.54", "Zr 0.37 -4.46 0.12", "Zr 0.37 0.13 -4.48"]}, "notes_on_the_results": {"doubts": ["The lowest form has the vacancy as far from the guest as the definition allows, so they may repel, and be kept together only by the definition. r²SCAN's barrier counts from a separation of 4.6 Å, and leaves out any work to bring the vacancy there."]}, "warnings_in_any_run_including_those_set_aside": {"cutoff_below_recommended": "The cutoff of 420 eV is below the recommended 500 eV.", "changed_orbitals": "An atom's p, d or f electrons moved to other orbitals or atoms between two SCF runs.", "neb_electronic_states": "The barrier may be based on energies from two different electronic states.", "neb_end_point": "The last end point has a residual force of 0.0504 eV/Å, so the barrier from this end point is underestimated.", "cancelled_moments": "The cell lost its initial net magnetic moment because other atoms' moments oppose the ones you set.", "changed_spin": "The magnetic moment of an atom or the cell changed by 1.2 Bohr magnetons between two SCF runs."}, "run_times": ["a stretch of the search, which is many r²SCAN relaxations and elastic bands, in our DFT code, 3 runs (127 atoms): 2,385 to 6,653 s each on 32 vCPUs (AMD EPYC).", "r²SCAN single point, at the higher cutoff and on the finer mesh, in our DFT code, 3 runs (127 atoms): 675 to 1,025 s each on 16 vCPUs (AMD EPYC).", "r²SCAN single point, at the higher cutoff and on the finer mesh, in our DFT code, 2 runs (127 atoms): 527 to 692 s each on 32 vCPUs (AMD EPYC)."]}